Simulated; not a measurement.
{"formula": "Sr3CaAg", "space_group": "Cm", "property": "Bader charges", "method": {"name": "r²SCAN, with Bader's analysis of the density", "program": "our DFT code", "known_error": "In our tests on over 100 crystals, our DFT code's and VASP's mean charges of an element differed by 0.01 e in the median, and by about 0.3 e at most, in perchlorates, where our DFT code's match a calculation with all the electrons."}, "notes": ["Sites are numbered by element in the order of the structure's list, and are given only where an element's atoms differ by 0.05 e or more.", "A Bader charge is not an oxidation state: in a salt it's usually smaller, and in an alloy it also counts how the atoms share the space.", "Our own script averages the atoms' charges, and gives any maximum of the density on a bond between two like atoms of a non-metal or metalloid to those atoms.", "The remaining notes are on the crystal's structure and ground state.", "r²SCAN can give a metal moments that are too large, or that the real one lacks, and can choose the wrong order."], "caution": "Some of these results are doubtful; see the notes after them.", "values": {"mean_charges_e": null}, "structure": {"cell": {"a": 13.991, "b": 4.302, "c": 16.069, "beta": 115.4}, "sites": [["Sr", "2a", 0, 0, 0], ["Sr", "2a", -0.0008, 0, 0.3848], ["Sr", "2a", 0.2127, 0, 0.8522], ["Sr", "2a", 0.3294, 0, 0.1307], ["Sr", "2a", 0.6657, 0, 0.2581], ["Sr", "2a", 0.6744, 0, 0.6213], ["Ca", "2a", 0.3414, 0, 0.5033], ["Ca", "2a", 0.4561, 0, 0.7655], ["Ag", "2a", -0.0033, 0, 0.6375], ["Ag", "2a", 0.6626, 0, 0.9795]], "relaxed_in": "r²SCAN", "starting_structure": "a calculated one from the Alexandria database"}, "ground_state": {"method": "r²SCAN", "program": "our DFT code", "energy_above_hull_meV_per_atom": 14, "magnetic_order": "ferromagnetic", "kind_of_order_is_decided_in_this_method": false}, "notes_on_the_results": {"notes": ["A run for this analysis departs from the ground state's: a moment differs by 0.51 μB. So one of the two isn't converged, or they are in different states. For that reason its figures, which follow, don't count as the crystal's values.", "Bader charges, in e, as each element's mean: Sr +0.64, Ca +0.39 and Ag −2.32.", "Where an element's atoms differ, their charges by site are: Sr1 +0.90, Sr2 +0.47, Sr3 +0.87, Sr4 +0.71, Sr5 −0.02, Sr6 +0.93, Ca1 +0.10 and Ca2 +0.68.", "The atoms' regions have mean volumes, in Å³, of: Sr 39.9, Ca 39.7 and Ag 59.0.", "The remaining notes are on the crystal's structure and ground state.", "The magnetic order is undecided, since no order with opposed spins was tried."]}, "run_times": {"this_property": ["Our DFT code, r²SCAN single point with Bader charges, 2 runs (10 atoms, 216 k-points, spin-polarised): 7.7 to 17 min each on 16 vCPUs (AMD EPYC)."]}}